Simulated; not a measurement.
{"formula": "BiSnBS4", "space_group": "P2_1", "property": "point defect", "of": {"defect": "Zr on Bi's site"}, "method": {"name": "DD-RSH-CAM supercell at one k-point, with the atoms held where r²SCAN+rVV10 left them after a search in PBEsol, and corrected for its size", "program": "VASP 6.6.1, with our DFT code for the band gap and the permittivities, and pydefect 0.10.1 for the correction", "known_error": "Seventeen donors' levels were 0.19 eV from measured ones on average, but the six deeper than 0.1 eV were 0.4 off and the worst 1.7."}, "notes": ["Charges from +1 to −3 were calculated, in a supercell of 56 atoms whose images lie 11.2 Å apart. There, at one mean-value k-point, away from Γ, VASP relaxed 20 defect structures with PBEsol, and then, with r²SCAN+rVV10, the best at each charge that the defect held. A relaxation stops, often at its first step in the second functional, once it is predicted to gain under 4 meV more in the first or 8 meV in the second, and that gain is counted. One that runs out of steps may have up to 50 meV left. The size correction (after Kumagai and Oba) uses a static permittivity of 11 to 56 by axis.", "Each charge's spin was chosen at a k-point that splits degenerate levels, and in PBEsol unless another came close there, so a higher one may be the true one. Only the nearest neighbours are listed, so longer bonds may be left out.", "The remaining notes are on the crystal's structure and ground state.", "Without spin–orbit coupling, the gap in r²SCAN+rVV10 of a compound of Pb, Bi or Po can be far wider than the real one, as it is in PbTe and Bi₂Te₃.", "With spin–orbit coupling a gap in r²SCAN+rVV10 is usually too narrow, so it needn't be nearer the real one than the gap without."], "caution": "Some of these results are doubtful; see the notes after them.", "structure": {"cell": {"a": 5.979, "b": 6.267, "c": 9.124, "beta": 107.63}, "sites": [["Bi", "2a", 0.1919, 0, 0.355], ["Sn", "2a", 0.2301, 0.0724, 0.9426], ["B", "2a", 0.3468, 0.4963, 0.3032], ["S", "2a", 0.0651, 0.4929, 0.3398], ["S", "2a", 0.0967, 0.4801, 0.9218], ["S", "2a", 0.4931, 0.251, 0.2826], ["S", "2a", 0.5035, 0.7403, 0.2988]], "relaxed_in": "r²SCAN+rVV10", "starting_structure": "a guess, made by putting other elements into another crystal's structure, and relaxing or resizing it with learned potentials"}, "values": {"host_band_gap_eV": 2.23, "stable_charges": [1, 0, -1, -2, -3], "transition_levels": [{"charges": "+1/0", "above_valence_band_eV": 1.56, "below_conduction_band_eV": 0.67}, {"charges": "0/-1", "above_valence_band_eV": 1.79, "below_conduction_band_eV": 0.44}, {"charges": "-1/-2", "above_valence_band_eV": 1.97, "below_conduction_band_eV": 0.26}, {"charges": "-2/-3", "above_valence_band_eV": 2.2, "below_conduction_band_eV": 0.03}]}, "ground_state": {"method": "r²SCAN+rVV10", "program": "our DFT code", "energy_above_hull_meV_per_atom": 0, "magnetic_order": "none"}, "notes_on_the_results": {"notes": ["VASP then ran DD-RSH-CAM on six of the defect's structures and on the perfect cell, with the atoms held. Those are the states that were stable in r²SCAN or might become so, with any other spin that lay lowest in PBEsol but that neither of the two could hold, and the hybrid hasn't tested any other charge. The valence-band top is the perfect cell's highest level, moved by r²SCAN's step from its k-point to the true top, and the gap of 2.2 eV is DD-RSH-CAM's by our DFT code. These values leave out spin–orbit coupling, which narrows the ground state's gap by 0.18 eV. DD-RSH-CAM's share of exact exchange falls from 100% at short range to 13% at long range, which is the inverse of the crystal's electronic permittivity, and is half way between at 0.4 Å.", "As the Fermi level rises through the gap, the defect's charge goes from +1 to 0, then −1, then −2, then −3. (+1/0) lies 1.56 eV above the valence-band top and 0.67 eV below the conduction-band bottom. (0/−1) lies 1.79 eV above the valence-band top and 0.44 eV below the conduction-band bottom. (−1/−2) lies 1.97 eV above the valence-band top and 0.26 eV below the conduction-band bottom. (−2/−3) lies 2.20 eV above the valence-band top and 0.03 eV below the conduction-band bottom.", "Counting from the valence-band top, the study from r²SCAN+rVV10's energies, in HSE06's gap of 2.1 eV, has (+1/0) at 1.32 eV; (0/−1) unsettled at 1.69 eV; (−1/−2) at 1.97 eV; (−2/−3) at 2.05 eV. That puts (+1/0) 0.74 eV, (−1/−2) 0.08 eV and (−2/−3) 0.00 eV below HSE06's conduction-band bottom. That study's energy at a charge of 0 isn't plain r²SCAN's, whose self-interaction tends to spread a carrier. The trapped electron's energy is taken from its orbital, as calculated in the same structure without that carrier. Not all of that study's levels are settled.", "At a charge of +1, it has 6 S at 2.49 to 2.81 Å, where Bi had 3 S at 2.60 to 2.64 Å, and one S atom has moved 0.8 Å towards the defect's site. At a charge of 0, with one unpaired electron and 62% of the atoms' spin on one Zr, it has 6 S at 2.55 to 2.82 Å and 2 B at 2.72 to 3.09 Å, where Bi had 3 S at 2.60 to 2.64 Å, and lies 0.7 Å off the site. At a charge of −1, it has 1 B at 2.42 Å and 6 S at 2.56 to 2.79 Å, where Bi had 3 S at 2.60 to 2.64 Å, and lies 0.8 Å off the site, and one S atom has moved 0.7 Å towards the defect's site. At a charge of −2, with one unpaired electron and 67% of the atoms' spin on one Zr, it has 6 S at 2.54 to 2.72 Å and 2 B at 2.59 to 3.00 Å, where Bi had 3 S at 2.60 to 2.64 Å, and lies 0.7 Å off the site, and one Sn atom has moved 0.8 Å towards the defect's site. At a charge of −3, it has 1 B at 2.36 Å and 6 S at 2.58 to 2.79 Å, where Bi had 3 S at 2.60 to 2.64 Å, and lies 0.8 Å off the site, and one Sn atom has moved 1.0 Å towards the defect's site.", "With self-interaction taken out, the study in r²SCAN traps an electron 0.74 eV from the conduction-band bottom, at a charge of 0. Methods can differ by half an eV or more on such a carrier, even on one structure.", "Where Zr has a partly filled d or f shell, its levels are less sure, since its structures and spins come from semilocal functionals, and a hybrid too can misplace such a shell. That near the conduction-band bottom, and at so high a charge, (−1/−2) and (−2/−3) may not lie in the gap at all, given the error of the correction for the cell's size.", "In r²SCAN another spin lay about as low at a charge of −1. The hybrid may not have been run with that spin, so such a charge may be more stable than it seems here.", "The charges 0, −1 and −2 are stable by 0.12 eV at most, which is within this method's error, so they may not all be stable."]}, "run_times": {"this_property": ["Our DFT code, r²SCAN DFPT permittivity and Born charges with their ground state (14 atoms, 60 k-points, further k-points of its own for the field's response): 46 s on 16 vCPUs (AMD EPYC).", "Our DFT code, RPA@r²SCAN dielectric matrix at one q-point with its ground state (14 atoms, 2 k-points, 1,359 empty bands, 150 eV screening cutoff): 47 s on 16 vCPUs (Intel Xeon).", "Our DFT code, DD-RSH-CAM single point (14 atoms, 30 k-points): 75 s on 16 vCPUs (AMD EPYC).", "Our DFT code, DD-RSH-CAM's screened stand-in single point with band energies (14 atoms, 30 k-points, bands at 5 k-points): 1.8 min on 16 vCPUs (AMD EPYC).", "Our DFT code, r²SCAN single point, 2 runs (14 atoms): 10 s (30 k-points) and 26 s (120 k-points) on 4 vCPUs (AMD EPYC).", "Our DFT code, r²SCAN single point with band energies (14 atoms, 30 k-points, bands at 100 k-points): 16 s on 16 vCPUs (AMD EPYC).", "Our DFT code, r²SCAN single point with band energies, 2 runs (14 atoms, 30 k-points): 22 s (bands at 35 k-points) and 26 s (bands at 40 k-points) on 4 vCPUs (AMD EPYC).", "Our DFT code, HSE06 single point with band energies (14 atoms, 30 k-points, bands at 5 k-points): 88 s on 16 vCPUs (AMD EPYC).", "Our DFT code, r²SCAN single point with band energies (14 atoms, 60 k-points, bands at 4 k-points): 20 s on 4 vCPUs (AMD EPYC).", "Our DFT code, r²SCAN DFPT Γ-point phonons, permittivity and Born charges with their ground state (14 atoms, 60 k-points, further k-points of its own for the field's response): 61 s on 16 vCPUs (AMD EPYC).", "Our DFT code, r²SCAN DFPT Γ-point phonons with their ground state (14 atoms, 200 k-points): 87 s on 16 vCPUs (AMD EPYC).", "pydefect, finite-size charge corrections, 32 runs: 2 to 4 s each on 4 vCPUs (AMD EPYC), summing to 69 s.", "Its runs, timed or not, include those on the perfect crystal, and the semilocal search for the defect's structures."]}}